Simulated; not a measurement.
{"formula": "La6C2NF3", "space_group": "C2/m", "property": "Bader charges", "method": {"name": "r²SCAN, with Bader's analysis of the density", "program": "our DFT code", "known_error": "In our tests on over 100 crystals, our DFT code's and VASP's mean charges of an element differed by 0.01 e in the median, and by about 0.3 e at most, in perchlorates, where our DFT code's match a calculation with all the electrons."}, "notes": ["Sites are numbered by element in the order of the structure's list, and are given only where an element's atoms differ by 0.05 e or more.", "A Bader charge is not an oxidation state: in a salt it's usually smaller, and in an alloy it also counts how the atoms share the space.", "Our own script averages the atoms' charges, and gives any maximum of the density on a bond between two like atoms of a non-metal or metalloid to those atoms.", "Electrons between the atoms, as in an electride, count as an atom's unless the density has a maximum there."], "values": {"mean_charges_e": {"La": 1.46, "C": -2.07, "N": -1.86, "F": -0.91}, "charges_of_unlike_sites_e": {"La1": 1.42, "La2": 1.48}, "mean_basin_volumes_Å3": {"La": 22.8, "C": 18.3, "N": 15.6, "F": 13.6}}, "structure": {"cell": {"a": 6.485, "b": 11.253, "c": 6.662, "beta": 108.93}, "sites": [["La", "4i", 0.2551, 0, 0.7736], ["La", "8j", 0.24, 0.1649, 0.2257], ["C", "4g", 0, 0.3338, 0], ["N", "2a", 0, 0, 0], ["F", "2d", 0, 0.5, 0.5], ["F", "4h", 0, 0.176, 0.5]], "relaxed_in": "r²SCAN", "starting_structure": "a calculated one from the Alexandria database"}, "ground_state": {"method": "r²SCAN", "program": "our DFT code", "energy_above_hull_meV_per_atom": 31, "magnetic_order": "none"}, "run_times": {"this_property": ["Our DFT code, r²SCAN single point with Bader charges (12 atoms, 448 k-points): 16 s on 16 vCPUs (AMD EPYC)."]}}